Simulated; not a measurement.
{"subject": "A step of wet etching: the Ge–Si bond of Ge(SiH₃)F₂–SiH₃, attacked in water by F⁻, with 3 further water molecules", "context": "The cluster is a free molecule that stands for one site of SiGe, with no lattice to hold it. The etchant is met in ammonium fluoride and buffered HF. Clusters and etchants are crossed systematically, so this needn't be a workable etch, and one step's rate isn't a film's etch rate.", "cluster_smiles": "[F][Ge:1]([F])([SiH3])[SiH3:2]", "etchant_smiles": "[F-:3]", "numbered_atoms": "1 is the centre, 2 leaves it, and 3 or an atom like it attacks. Protons on N, O, S and halogens are free to move, so the names are of the starting forms.", "total_charge": -1, "method": {"search": "A learned potential (OrbMol-v2), with a correction for the solvent that we fitted to DFT, searched at random for the complexes, intermediates and saddles, with protons passing directly or by way of the other molecules. It kept only paths on which the named etchant breaks the named bond, though a water may bind the centre too, and which leave the cluster's other bonds whole. So an attack by another of the molecules, on another bond or on a capping group may be faster. Most of that search ran on a quicker network that we taught to copy the potential, which then refined the lowest. All structures are closed shells, so no path by way of radicals, or of the solid's own electrons and holes, was searched.", "structures_and_vibrations": "B3LYP-D4 in PySCF, in a C-PCM continuum of water with SMD's radii (but at least 2 Å for metals), then converged the lowest candidates, followed each saddle downhill to both its ends by relaxations in short steps, and gave the vibrations, by differences of its forces. Its basis is def2-SVP on H to F, and def2-TZVP on heavier atoms without the main groups' f functions, with diffuse functions on N, chalcogens and halogens. Every structure, vibration and energy here is from DFT or beyond. ", "energies": "Final energies are single points by PySCF, in the def2-TZVPD basis with density fitting, in SMD's continuum of water at 25 °C, with SMD18's radii for Br and I and at least 2 Å for each metal. Elements past Kr have def2's scalar-relativistic core potentials, and there is no other relativity, no spin–orbit coupling and no counterpoise correction. The second continuum is C-PCM, with 1.2 times the van der Waals radii (1.32 Å for H, and at least 2.4 Å for metals) and no surface tensions. The values in a vacuum are on the same structures. There most ions with two or more negative charges don't bind their last electrons, which only the basis holds in. CCSD(T) is a composite estimate of its basis limit in a vacuum, with ωB97M-V's solvation energy added: Hartree–Fock in quadruple zeta, MP2's correlation extrapolated from triple and quadruple zeta (both by PySCF), and Psi4's DLPNO-CCSD(T) less its local MP2 in triple zeta, with its normal cut-offs, but for a tight one on pairs and looser ones on triples. The bases are jun-cc-pV(n+d)Z for H, B to F and Al to Cl, cc-pwCVnZ for the d block, and aug-cc-pwCVnZ less its highest diffuse shell for the heavier p block, with core potentials from Cu on. The d block's outer cores and the heavier p block's d shells are correlated, and other cores are frozen. On 14 small reactions of ours, the local approximation was 0.014 eV (0.6% of their mean size) from canonical CCSD(T) on average, and at most 0.04 eV (3%), and bound every complex a little too weakly.", "charges_and_bond_orders": "Charges, Wiberg's bond orders (both in intrinsic atomic orbitals) and frontier levels are ωB97M-V's in SMD. Atoms are numbered by their lines in that point's own structure, and angles are in degrees.", "free_energies": "A free energy adds to each method's energy the zero-point and thermal terms of a rigid rotor and harmonic oscillator, with Grimme's free-rotor entropy for soft modes, at 1 mol/L. Each state is the lowest arrangement that was found for it, with no symmetry number or entropy of conformers, so values are for one bond. Changes of conformer and of hydrogen bonds, the moves of protons away from an intermediate's centre or within the reactants' and products' complexes, and a metal's uptake of water are all taken to be fast.", "barriers_and_rates": "The barrier is the largest rise in free energy along the path, from the separate reactants, their complex, or any intermediate that is reached before that rise's top. B3LYP-D4, with estimated thermal terms, judges which minima off the path are so reached. But where such a minimum seemed deep enough to raise the barrier, and its way in lay within about 30 kJ/mol of that top, ωB97M-V at 25 °C settles it for all methods. Every method's barrier is along the path that is lowest by ωB97M-V, which needn't be its own lowest. Rates are Eyring's, with no tunnelling or recrossing. The continuum is that of pure water at 25 °C at every temperature, which is a rough stand-in for a hot or concentrated bath, and its own entropy is counted in the energy. Bringing molecules together costs a gas's entropy here, so a barrier from the separate reactants probably grows too fast with temperature, by roughly 15 kJ/mol in 100 K, and these rates give no reliable activation energy."}, "known_errors": "These calculations missed their check against measurements, in every method. On 31 measured rates of molecules in water, ωB97M-V's barriers are 13 kJ/mol (17%) off on average, which is over a hundredfold in rate. It orders 49 of 53 clearly different pairs of molecules' rates rightly, but its differences are about as far off as the measured ones are large. Against 19 etch rates of Si, Ge and their compounds, each taken as one site's barrier, it's 27 kJ/mol (30%) off, and orders only 16 of 21 clear pairs rightly, so it doesn't predict selectivities. Its 22 activation energies are 30 kJ/mol (51%) too low on average. No molecule tested an oxidation, fluoride's attack on Si, or any bond of Si or Ge but Si–O, and nothing tested HfO₂, ZrO₂, a low-k film or any III–V compound but AlN. For bonds of Ge, ωB97M-V rightly makes SiGe slower than Si in TMAH, but with a barrier 40 kJ/mol (46%) too high. That of Ge in H₂O₂ is 57 (83%) too high, which wrongly makes it slower than Si there, though it really etches far faster. In our own tests, three new searches in place of the one, with an earlier and less thorough way of following them up, moved 102 barriers by 4 kJ/mol (6%) on average, 13 of them by over 10, and by at most 26. Converging and vibrating the structures again in a triple-zeta basis on every atom moved 21 smaller cases' barriers by 1.2 kJ/mol (1.4%) on average, and by at most 4. The forces leave out the grid's response. Adding it, on a finer grid, moved 34 structures' free energies by 0.3 kJ/mol on average (0.4% of a typical barrier), and by at most 3.", "separate_reactants": {"about": "The zero of every level is the cluster alone at 1 mol/L, and the etchant together with its waters at 1 mol/L, each in the continuum.", "cluster": {"centre": "Ge2", "centre's_charge": 0.97, "centre's_neighbours": [{"atoms": "Ge2–Si5", "group": "SiH₃, which leaves", "length_ang": 2.411, "bond_order": 0.93, "charge": 0.45}, {"atoms": "Ge2–F1", "group": "F", "length_ang": 1.804, "bond_order": 0.61, "charge": -0.59, "hydrogen_bonds_accepted": 0, "angle_from_the_leaving_atom": 105}, {"atoms": "Ge2–F3", "group": "F", "length_ang": 1.803, "bond_order": 0.61, "charge": -0.59, "hydrogen_bonds_accepted": 0, "angle_from_the_leaving_atom": 105}, {"atoms": "Ge2–Si4", "group": "SiH₃", "length_ang": 2.412, "bond_order": 0.93, "charge": 0.45, "angle_from_the_leaving_atom": 132}], "highest_filled_eV": -9.785, "lowest_empty_eV": 0.693}, "etchant_with_its_waters": {"molecules": "F⁻ + 3 H₂O", "highest_filled_eV": -11.043, "imaginary_modes_counted_as_real_per_cm": ["44i"]}}, "mechanism": "associative: the centre takes a new group, and the bond breaks afterwards", "lowest_path_found": [{"point": "the reactants' complex", "molecules": "GeSi₂H₆F₂ + F⁻ + 3 H₂O", "free_energy_at_25_C_kJ_per_mol": {"ωB97M-V": 24.4, "PBE0-D3(BJ)": 28.3, "r²SCAN-D4": 22.7, "LC-ωPBE-D3(BJ)": 29.4, "ωB97M-V in C-PCM": 22.4}, "energy_without_thermal_terms_by_ωB97M-V_kJ_per_mol": -43.4, "centre": "Ge2", "centre's_charge": 0.94, "centre's_neighbours": [{"atoms": "Ge2–Si5", "group": "SiH₃, which leaves", "length_ang": 2.399, "bond_order": 0.94, "charge": 0.45}, {"atoms": "Ge2–F1", "group": "F", "length_ang": 1.838, "bond_order": 0.55, "charge": -0.63, "hydrogen_bonds_accepted": 0, "angle_from_the_leaving_atom": 102}, {"atoms": "Ge2–F3", "group": "F", "length_ang": 1.814, "bond_order": 0.58, "charge": -0.58, "hydrogen_bonds_accepted": 1, "angle_from_the_leaving_atom": 109}, {"atoms": "Ge2–Si4", "group": "SiH₃", "length_ang": 2.401, "bond_order": 0.94, "charge": 0.46, "angle_from_the_leaving_atom": 134}]}, {"point": "saddle 1", "what": "Between the two ends of its descents, Ge2–F6 forms.", "unstable_mode_per_cm": "46i", "that_mode_mostly_changes": ["Ge2–F6"], "free_energy_at_25_C_kJ_per_mol": {"ωB97M-V": 36.1, "PBE0-D3(BJ)": 45.7, "r²SCAN-D4": 35.3, "LC-ωPBE-D3(BJ)": 43.4, "ωB97M-V in C-PCM": 27.2}, "energy_without_thermal_terms_by_ωB97M-V_kJ_per_mol": -38.8, "centre": "Ge2", "centre's_charge": 0.93, "centre's_neighbours": [{"atoms": "Ge2–Si5", "group": "SiH₃, which leaves", "length_ang": 2.395, "bond_order": 0.94, "charge": 0.46}, {"atoms": "Ge2–F1", "group": "F", "length_ang": 1.819, "bond_order": 0.58, "charge": -0.61, "hydrogen_bonds_accepted": 0, "angle_from_the_leaving_atom": 106}, {"atoms": "Ge2–F3", "group": "F", "length_ang": 1.843, "bond_order": 0.54, "charge": -0.63, "hydrogen_bonds_accepted": 0, "angle_from_the_leaving_atom": 103}, {"atoms": "Ge2–Si4", "group": "SiH₃", "length_ang": 2.402, "bond_order": 0.94, "charge": 0.46, "angle_from_the_leaving_atom": 139}, {"atoms": "Ge2–F6", "group": "F", "length_ang": 3.372, "bond_order": 0, "charge": -0.72, "hydrogen_bonds_accepted": 2, "angle_from_the_leaving_atom": 83}]}, {"point": "intermediate 1", "what": "an adduct", "molecules": "GeSi₂H₆F₃⁻ + 3 H₂O", "free_energy_at_25_C_kJ_per_mol": {"ωB97M-V": 5.7, "PBE0-D3(BJ)": 15.4, "r²SCAN-D4": 4.6, "LC-ωPBE-D3(BJ)": 13.4, "ωB97M-V in C-PCM": -0.1}, "energy_without_thermal_terms_by_ωB97M-V_kJ_per_mol": -67.4, "centre": "Ge2", "centre's_charge": 0.96, "centre's_neighbours": [{"atoms": "Ge2–Si5", "group": "SiH₃, which leaves", "length_ang": 2.398, "bond_order": 0.94, "charge": 0.42}, {"atoms": "Ge2–F1", "group": "F", "length_ang": 1.994, "bond_order": 0.37, "charge": -0.66, "hydrogen_bonds_accepted": 1, "angle_from_the_leaving_atom": 88}, {"atoms": "Ge2–F3", "group": "F", "length_ang": 1.815, "bond_order": 0.58, "charge": -0.61, "hydrogen_bonds_accepted": 0, "angle_from_the_leaving_atom": 109}, {"atoms": "Ge2–Si4", "group": "SiH₃", "length_ang": 2.402, "bond_order": 0.94, "charge": 0.42, "angle_from_the_leaving_atom": 142}, {"atoms": "Ge2–F6", "group": "F", "length_ang": 1.969, "bond_order": 0.39, "charge": -0.66, "hydrogen_bonds_accepted": 1, "angle_from_the_leaving_atom": 91}], "imaginary_modes_counted_as_real_per_cm": ["8i"]}, {"point": "saddle 2", "what": "Between the two ends of its descents, Ge2–O9 forms.", "unstable_mode_per_cm": "49i", "that_mode_mostly_changes": ["Ge2–O9"], "free_energy_at_25_C_kJ_per_mol": {"ωB97M-V": 63.4, "PBE0-D3(BJ)": 71.1, "r²SCAN-D4": 57.4, "LC-ωPBE-D3(BJ)": 77.5, "ωB97M-V in C-PCM": 52.5}, "energy_without_thermal_terms_by_ωB97M-V_kJ_per_mol": -6.4, "centre": "Ge2", "centre's_charge": 1.06, "centre's_neighbours": [{"atoms": "Ge2–Si5", "group": "SiH₃, which leaves", "length_ang": 2.424, "bond_order": 0.89, "charge": 0.37}, {"atoms": "Ge2–F1", "group": "F", "length_ang": 1.842, "bond_order": 0.53, "charge": -0.63, "hydrogen_bonds_accepted": 0, "angle_from_the_leaving_atom": 105}, {"atoms": "Ge2–F3", "group": "F", "length_ang": 2.009, "bond_order": 0.36, "charge": -0.64, "hydrogen_bonds_accepted": 1, "angle_from_the_leaving_atom": 80}, {"atoms": "Ge2–Si4", "group": "SiH₃", "length_ang": 2.449, "bond_order": 0.87, "charge": 0.32, "angle_from_the_leaving_atom": 110}, {"atoms": "Ge2–F6", "group": "F", "length_ang": 1.854, "bond_order": 0.51, "charge": -0.62, "hydrogen_bonds_accepted": 0, "angle_from_the_leaving_atom": 148}, {"atoms": "Ge2–O9", "group": "OH₂", "length_ang": 2.711, "bond_order": 0.11, "charge": -0.79, "hydrogen_bonds_accepted": 0, "angle_from_the_leaving_atom": 79}]}, {"point": "intermediate 2", "what": "an adduct", "molecules": "GeSi₂H₈OF₃⁻ + 2 H₂O", "free_energy_at_25_C_kJ_per_mol": {"ωB97M-V": 60.2, "PBE0-D3(BJ)": 68.0, "r²SCAN-D4": 52.9, "LC-ωPBE-D3(BJ)": 74.4, "ωB97M-V in C-PCM": 49.4}, "energy_without_thermal_terms_by_ωB97M-V_kJ_per_mol": -10.6, "centre": "Ge2", "centre's_charge": 1.07, "centre's_neighbours": [{"atoms": "Ge2–Si5", "group": "SiH₃, which leaves", "length_ang": 2.441, "bond_order": 0.87, "charge": 0.33}, {"atoms": "Ge2–F1", "group": "F", "length_ang": 1.861, "bond_order": 0.5, "charge": -0.65, "hydrogen_bonds_accepted": 0, "angle_from_the_leaving_atom": 97}, {"atoms": "Ge2–F3", "group": "F", "length_ang": 1.968, "bond_order": 0.39, "charge": -0.63, "hydrogen_bonds_accepted": 1, "angle_from_the_leaving_atom": 82}, {"atoms": "Ge2–Si4", "group": "SiH₃", "length_ang": 2.443, "bond_order": 0.87, "charge": 0.32, "angle_from_the_leaving_atom": 108}, {"atoms": "Ge2–F6", "group": "F", "length_ang": 1.884, "bond_order": 0.47, "charge": -0.65, "hydrogen_bonds_accepted": 0, "angle_from_the_leaving_atom": 161}, {"atoms": "Ge2–O9", "group": "OH₂", "length_ang": 2.377, "bond_order": 0.22, "charge": -0.74, "hydrogen_bonds_accepted": 0, "angle_from_the_leaving_atom": 87}]}, {"point": "saddle 3", "what": "Between the two ends of its descents, Ge2–Si5 breaks.", "unstable_mode_per_cm": "67i", "that_mode_mostly_changes": ["Ge2–Si5"], "free_energy_at_25_C_kJ_per_mol": {"ωB97M-V": 131.4, "PBE0-D3(BJ)": 136.6, "r²SCAN-D4": 124.8, "LC-ωPBE-D3(BJ)": 151.4, "ωB97M-V in C-PCM": 121.6}, "energy_without_thermal_terms_by_ωB97M-V_kJ_per_mol": 65.7, "centre": "Ge2", "centre's_charge": 1.39, "centre's_neighbours": [{"atoms": "Ge2–Si5", "group": "SiH₃, which leaves", "length_ang": 3.444, "bond_order": 0.14, "charge": -0.26}, {"atoms": "Ge2–F1", "group": "F", "length_ang": 1.79, "bond_order": 0.59, "charge": -0.58, "hydrogen_bonds_accepted": 0, "angle_from_the_leaving_atom": 75}, {"atoms": "Ge2–F3", "group": "F", "length_ang": 1.848, "bond_order": 0.52, "charge": -0.64, "hydrogen_bonds_accepted": 0, "angle_from_the_leaving_atom": 86}, {"atoms": "Ge2–Si4", "group": "SiH₃", "length_ang": 2.381, "bond_order": 0.91, "charge": 0.44, "angle_from_the_leaving_atom": 72}, {"atoms": "Ge2–F6", "group": "F", "length_ang": 1.804, "bond_order": 0.57, "charge": -0.61, "hydrogen_bonds_accepted": 0, "angle_from_the_leaving_atom": 173}, {"atoms": "Ge2–O9", "group": "OH₂", "length_ang": 2.134, "bond_order": 0.34, "charge": -0.73, "hydrogen_bonds_accepted": 0, "angle_from_the_leaving_atom": 99}]}, {"point": "intermediate 3", "what": "an intermediate with the bond broken and a new group on the centre", "molecules": "GeSiH₅OF₃ + SiH₃⁻ + 2 H₂O", "free_energy_at_25_C_kJ_per_mol": {"ωB97M-V": 124.6, "PBE0-D3(BJ)": 129.5, "r²SCAN-D4": 116.5, "LC-ωPBE-D3(BJ)": 143.3, "ωB97M-V in C-PCM": 113.8}, "energy_without_thermal_terms_by_ωB97M-V_kJ_per_mol": 63.4, "centre": "Ge2", "centre's_charge": 1.43, "centre's_neighbours": [{"atoms": "Ge2–Si5", "group": "SiH₃, which leaves", "length_ang": 4.275, "bond_order": 0, "charge": -0.24}, {"atoms": "Ge2–F1", "group": "F", "length_ang": 1.788, "bond_order": 0.6, "charge": -0.59, "hydrogen_bonds_accepted": 0, "angle_from_the_leaving_atom": 78}, {"atoms": "Ge2–F3", "group": "F", "length_ang": 1.855, "bond_order": 0.51, "charge": -0.64, "hydrogen_bonds_accepted": 0, "angle_from_the_leaving_atom": 141}, {"atoms": "Ge2–Si4", "group": "SiH₃", "length_ang": 2.398, "bond_order": 0.91, "charge": 0.43, "angle_from_the_leaving_atom": 65}, {"atoms": "Ge2–F6", "group": "F", "length_ang": 1.8, "bond_order": 0.58, "charge": -0.57, "hydrogen_bonds_accepted": 1, "angle_from_the_leaving_atom": 130}, {"atoms": "Ge2–O9", "group": "OH₂", "length_ang": 2.035, "bond_order": 0.42, "charge": -0.73, "hydrogen_bonds_accepted": 0, "angle_from_the_leaving_atom": 46}], "imaginary_modes_counted_as_real_per_cm": ["43i"]}, {"point": "saddle 4", "what": "Between the two ends of its descents, H21 moves from O9 to Si5.", "unstable_mode_per_cm": "555i", "that_mode_mostly_changes": ["Si5–H21", "O9–H21"], "free_energy_at_25_C_kJ_per_mol": {"ωB97M-V": 123.9, "PBE0-D3(BJ)": 126.5, "r²SCAN-D4": 110.6, "LC-ωPBE-D3(BJ)": 139.4, "ωB97M-V in C-PCM": 115.4}, "energy_without_thermal_terms_by_ωB97M-V_kJ_per_mol": 67.9, "note": "By ωB97M-V, with the thermal terms, it lies under a neighbouring minimum, and so is no barrier from that side.", "centre": "Ge2", "centre's_charge": 1.44, "centre's_neighbours": [{"atoms": "Ge2–Si5", "group": "SiH₃, which leaves", "length_ang": 4.255, "bond_order": 0, "charge": -0.14}, {"atoms": "Ge2–F1", "group": "F", "length_ang": 1.806, "bond_order": 0.57, "charge": -0.57, "hydrogen_bonds_accepted": 1, "angle_from_the_leaving_atom": 129}, {"atoms": "Ge2–F3", "group": "F", "length_ang": 1.788, "bond_order": 0.6, "charge": -0.59, "hydrogen_bonds_accepted": 0, "angle_from_the_leaving_atom": 74}, {"atoms": "Ge2–Si4", "group": "SiH₃", "length_ang": 2.396, "bond_order": 0.91, "charge": 0.41, "angle_from_the_leaving_atom": 70}, {"atoms": "Ge2–F6", "group": "F", "length_ang": 1.861, "bond_order": 0.51, "charge": -0.65, "hydrogen_bonds_accepted": 0, "angle_from_the_leaving_atom": 143}, {"atoms": "Ge2–O9", "group": "OH₂", "length_ang": 2.006, "bond_order": 0.43, "charge": -0.76, "hydrogen_bonds_accepted": 0, "angle_from_the_leaving_atom": 43}], "other_changing_bonds": [{"atoms": "Si5–H21", "length_ang": 1.98, "bond_order": 0.41}, {"atoms": "O9–H21", "length_ang": 1.135, "bond_order": 0.5}]}, {"point": "the products' complex", "molecules": "GeSiH₄OF₃⁻ + SiH₄ + 2 H₂O", "free_energy_at_25_C_kJ_per_mol": {"ωB97M-V": -31.1, "PBE0-D3(BJ)": -8.6, "r²SCAN-D4": -29.3, "LC-ωPBE-D3(BJ)": -18.5, "ωB97M-V in C-PCM": -37.8}, "energy_without_thermal_terms_by_ωB97M-V_kJ_per_mol": -95.4, "centre": "Ge2", "centre's_charge": 1.43, "centre's_neighbours": [{"atoms": "Ge2–Si5", "group": "SiH₄, which leaves", "length_ang": 4.18, "bond_order": 0, "charge": 0.58}, {"atoms": "Ge2–F1", "group": "F", "length_ang": 1.799, "bond_order": 0.59, "charge": -0.6, "hydrogen_bonds_accepted": 0}, {"atoms": "Ge2–F3", "group": "F", "length_ang": 1.89, "bond_order": 0.46, "charge": -0.66, "hydrogen_bonds_accepted": 0}, {"atoms": "Ge2–Si4", "group": "SiH₃", "length_ang": 2.39, "bond_order": 0.91, "charge": 0.4}, {"atoms": "Ge2–F6", "group": "F", "length_ang": 1.92, "bond_order": 0.42, "charge": -0.64, "hydrogen_bonds_accepted": 1}, {"atoms": "Ge2–O9", "group": "OH", "length_ang": 1.816, "bond_order": 0.71, "charge": -0.84, "hydrogen_bonds_accepted": 1}]}], "barrier": {"at_25_C_kJ_per_mol": {"ωB97M-V": 131.4, "PBE0-D3(BJ)": 136.6, "r²SCAN-D4": 124.8, "LC-ωPBE-D3(BJ)": 151.4, "ωB97M-V in C-PCM": 121.8}, "range_over_the_methods_kJ_per_mol": 29.6, "that_range_as_percent_of_ωB97M-V's_barrier": 23, "by_ωB97M-V_it_runs": "from the separate reactants to saddle 3", "its_parts_by_ωB97M-V_kJ_per_mol": {"energy_in_a_vacuum": 23.9, "the_continuum": 41.9, "zero_point_energy": 6.6, "thermal_enthalpy": -2.3, "minus_T_times_entropy": 61.4}, "the_same_rise_by_the_structures'_B3LYP-D4_kJ_per_mol": 164.1}, "rates": [{"celsius": 25, "barrier_by_ωB97M-V_kJ_per_mol": 131.4, "log10_of_the_rate_per_second_with_1_mol_per_L_of_etchant": {"ωB97M-V": -10.2, "PBE0-D3(BJ)": -11.1, "r²SCAN-D4": -9.1, "LC-ωPBE-D3(BJ)": -13.7, "ωB97M-V in C-PCM": -8.5}, "log10_of_the_dilute_rate_constant_from_the_separate_reactants_by_ωB97M-V_L_per_mol_s": -10.2}, {"celsius": 80, "barrier_by_ωB97M-V_kJ_per_mol": 142.2, "log10_of_the_rate_per_second_with_1_mol_per_L_of_etchant": {"ωB97M-V": -8.2, "PBE0-D3(BJ)": -8.9, "r²SCAN-D4": -7.2, "LC-ωPBE-D3(BJ)": -11.1, "ωB97M-V in C-PCM": -6.7}}], "another_path": {"mechanism": "associative: the centre takes a new group, and the bond breaks afterwards", "points": ["the reactants' complex", "saddle 1", "intermediate 1", {"point": "held point 1", "what": "No lower saddle was found for this part, in which Ge2–O7 forms and Ge2–Si5 breaks. In its place this is the structure relaxed with Ge2–Si5 held apart, from which DFT falls to the bonded side when it's let go.", "force_left_on_that_bond_eV_per_ang": 0.06, "free_energy_at_25_C_kJ_per_mol": {"ωB97M-V": 134.9, "PBE0-D3(BJ)": 143.2, "r²SCAN-D4": 133.5, "LC-ωPBE-D3(BJ)": 157.1, "ωB97M-V in C-PCM": 123.6}, "energy_without_thermal_terms_by_ωB97M-V_kJ_per_mol": 70.1, "centre": "Ge2", "centre's_charge": 1.43, "centre's_neighbours": [{"atoms": "Ge2–Si5", "group": "SiH₃, which leaves", "length_ang": 3.908, "bond_order": 0.04, "charge": -0.29}, {"atoms": "Ge2–F1", "group": "F", "length_ang": 1.782, "bond_order": 0.61, "charge": -0.59, "hydrogen_bonds_accepted": 0, "angle_from_the_leaving_atom": 162}, {"atoms": "Ge2–F3", "group": "F", "length_ang": 1.807, "bond_order": 0.57, "charge": -0.61, "hydrogen_bonds_accepted": 0, "angle_from_the_leaving_atom": 69}, {"atoms": "Ge2–Si4", "group": "SiH₃", "length_ang": 2.392, "bond_order": 0.9, "charge": 0.46, "angle_from_the_leaving_atom": 69}, {"atoms": "Ge2–F6", "group": "F", "length_ang": 1.772, "bond_order": 0.62, "charge": -0.57, "hydrogen_bonds_accepted": 0, "angle_from_the_leaving_atom": 80}, {"atoms": "Ge2–O7", "group": "OH₂", "length_ang": 2.396, "bond_order": 0.21, "charge": -0.76, "hydrogen_bonds_accepted": 0, "angle_from_the_leaving_atom": 119}], "other_imaginary_modes_counted_as_real_per_cm": ["47i"]}, "intermediate 3", "saddle 4", "the products' complex"], "barrier_at_25_C_kJ_per_mol": {"ωB97M-V": 134.9, "PBE0-D3(BJ)": 143.2, "r²SCAN-D4": 133.5, "LC-ωPBE-D3(BJ)": 157.1, "ωB97M-V in C-PCM": 123.7}}, "net_reaction": {"about": "That bond's reaction with the neutral reagent, between separate molecules in the continuum with no explicit water, each at 1 mol/L but for water, which is pure. Against eight measured equilibria, ωB97M-V's net reactions are 28 kJ/mol (109%) too favourable for the four in which HF replaces a borate's OH, and 6 (47%) off on average for the rest. Against the NBS tables (Wagman et al., J. Phys. Chem. Ref. Data 11, Suppl. 2, 1982), ωB97M-V in SMD hydrates a lone HF 14 kJ/mol (43%) too weakly, and a water 4 kJ/mol (16%) too strongly, which by itself makes the side with HF too high.", "smiles": "F + [F][Ge]([F])([SiH3])[SiH3] >> [F][Ge]([F])([F])[SiH3] + [SiH4]", "free_energy_at_25_C_kJ_per_mol": {"ωB97M-V": -58.6, "PBE0-D3(BJ)": -41.5, "r²SCAN-D4": -57.0, "LC-ωPBE-D3(BJ)": -49.4, "CCSD(T)": -50.5, "ωB97M-V in C-PCM": -57.6}, "energy_without_thermal_terms_by_ωB97M-V_kJ_per_mol": -50.9}, "other_saddles_or_held_points": {"about": "These are the structures' own B3LYP-D4 energies, with no thermal terms, above the reactants' complex. None is on the paths above.", "list": [{"between": ["intermediate 1", "an intermediate with the bond broken and a new group on the centre"], "is_a_saddle": false, "energy_kJ_per_mol": 151.4, "changing_bonds_ang": ["Ge–Si 3.91"]}]}, "starts_in_the_search": 7379, "doubts": ["Some of these results are doubtful; see the notes after them."], "series": ["Ge–SiH₃, with F or SiH₃ on the centre, in which what changes is the number of SiH₃ groups on the centre", "Ge(SiH₃)–SiH₃, with H or F on the centre, in which what changes is the number of F groups on the centre", "Ge(SiH₃)–SiH₃, with OH or F on the centre, in which what changes is the number of F groups on the centre", "MF₂ with two M′H₃ groups, one of which leaves, in which what changes is the elements M and M′", "Ge(SiH₃)F₂–SiH₃ with each etchant"], "structures_ang": {"the separate cluster": ["F -0.388 0.747 -2.082", "Ge -0.264 -0.148 -0.521", "F -1.171 -1.633 -0.996", "Si -1.707 1.020 1.019", "Si 2.043 -0.828 -0.354", "H -3.036 1.134 0.375", "H -1.114 2.354 1.272", "H -1.778 0.223 2.265", "H 2.376 -1.550 -1.605", "H 2.866 0.393 -0.201", "H 2.173 -1.712 0.828"], "the reactants' complex": ["F 0.031 -2.655 2.215", "Ge -0.361 -1.088 1.337", "F 1.232 -0.325 1.754", "Si -2.031 -0.109 2.756", "Si -0.316 -1.770 -0.963", "F 1.104 2.089 -1.326", "O 3.044 0.819 -0.103", "O 0.750 1.122 -3.709", "O -0.685 1.189 0.238", "H -2.487 -1.120 3.741", "H -1.413 1.045 3.451", "H -3.166 0.334 1.914", "H -1.556 -1.290 -1.614", "H -0.243 -3.250 -1.027", "H 0.879 -1.167 -1.596", "H 2.531 0.357 0.584", "H 2.349 1.324 -0.601", "H 0.953 0.178 -3.639", "H 0.892 1.479 -2.787", "H 0.019 1.547 -0.393", "H -1.526 1.291 -0.232"], "saddle 1": ["F 0.360 -2.029 2.202", "Ge 0.601 -1.145 0.631", "F 2.028 -2.199 0.135", "Si 1.784 0.869 1.191", "Si -1.141 -1.884 -0.837", "F 0.384 1.686 -1.187", "O -1.552 0.065 1.600", "O -1.810 2.170 -0.059", "O 1.177 -0.361 -2.465", "H 2.791 1.181 0.154", "H 2.518 0.479 2.430", "H 0.907 2.009 1.521", "H -0.586 -2.837 -1.826", "H -2.153 -2.583 -0.005", "H -1.765 -0.725 -1.511", "H -1.707 0.877 1.047", "H -1.381 0.392 2.496", "H -2.516 2.012 -0.703", "H -0.944 1.989 -0.557", "H 0.884 0.473 -1.987", "H 2.122 -0.441 -2.269"], "intermediate 1": ["F -0.303 2.249 -0.756", "Ge 1.101 0.909 -0.297", "F 2.350 2.178 -0.647", "Si 0.680 -0.317 -2.318", "Si 0.414 1.075 1.995", "F 2.553 -0.335 0.176", "O -1.491 -1.549 0.659", "O -2.450 0.650 -0.752", "O 1.128 -2.630 0.753", "H -0.120 -1.533 -2.038", "H -0.048 0.534 -3.292", "H 1.988 -0.718 -2.896", "H -1.048 1.289 2.102", "H 1.113 2.264 2.554", "H 0.806 -0.122 2.776", "H -1.828 -0.764 0.164", "H -1.851 -1.453 1.553", "H -1.756 1.351 -0.747", "H -3.203 1.033 -0.278", "H 1.731 -1.877 0.584", "H 0.232 -2.232 0.705"], "saddle 2": ["F -2.787 0.873 -0.617", "Ge -1.023 0.341 -0.628", "F -0.891 1.131 1.214", "Si -1.214 -1.043 -2.639", "Si 0.252 2.340 -1.131", "F -1.186 -1.197 0.395", "O -0.076 -0.117 3.355", "O 1.614 -1.817 2.060", "O 1.509 -0.601 -0.404", "H -0.065 -1.974 -2.818", "H -1.273 -0.187 -3.861", "H -2.455 -1.870 -2.623", "H -0.615 3.543 -0.996", "H 1.428 2.505 -0.239", "H 0.746 2.290 -2.537", "H -0.439 0.344 2.552", "H -0.833 -0.576 3.749", "H 2.487 -1.756 2.475", "H 1.025 -1.233 2.605", "H 1.563 -1.042 0.481", "H 2.230 0.046 -0.392"], "intermediate 2": ["F -2.696 0.929 -0.547", "Ge -0.919 0.379 -0.565", "F -0.620 1.164 1.215", "Si -0.953 -1.136 -2.481", "Si 0.051 2.492 -1.307", "F -1.329 -1.115 0.509", "O 0.067 -0.212 3.348", "O 1.474 -2.027 1.881", "O 1.304 -0.416 -0.286", "H -0.350 -2.464 -2.179", "H -0.188 -0.558 -3.626", "H -2.339 -1.387 -2.977", "H -0.684 3.664 -0.754", "H 1.477 2.619 -0.890", "H 0.022 2.614 -2.795", "H -0.253 0.299 2.560", "H -0.732 -0.584 3.751", "H 2.377 -2.090 2.228", "H 0.992 -1.430 2.510", "H 1.378 -1.043 0.486", "H 1.923 0.302 -0.080"], "saddle 3": ["F 0.616 1.362 -1.264", "Ge 0.183 -0.375 -1.302", "F 1.656 -0.723 -2.361", "Si 0.175 -2.415 -0.075", "Si 2.434 -0.067 1.286", "F -0.903 -0.363 -2.742", "O -0.694 0.808 2.169", "O -2.767 2.354 -1.451", "O -1.581 0.244 -0.273", "H -0.493 -2.195 1.222", "H -0.592 -3.418 -0.870", "H 1.574 -2.869 0.069", "H 3.026 -1.027 2.311", "H 3.418 -0.330 0.159", "H 3.054 1.223 1.812", "H 0.209 0.481 1.892", "H -0.992 0.171 2.839", "H -2.495 3.190 -1.041", "H -2.446 2.417 -2.365", "H -2.013 1.042 -0.687", "H -1.369 0.490 0.673"], "intermediate 3": ["F 0.189 0.202 -1.831", "Ge -0.289 -1.158 -0.774", "F -0.428 -2.236 -2.277", "Si 1.213 -2.601 0.415", "Si 2.611 0.835 1.654", "F -2.085 -1.170 -0.656", "O -3.427 1.096 -1.583", "O -1.735 2.420 0.123", "O -0.393 0.200 0.738", "H 0.920 -3.989 -0.014", "H 2.576 -2.197 0.006", "H 0.999 -2.426 1.866", "H 3.707 0.834 0.596", "H 2.945 2.176 2.298", "H 3.303 -0.063 2.671", "H -3.249 1.227 -2.527", "H -3.035 0.226 -1.372", "H -2.360 2.062 -0.555", "H -1.171 3.047 -0.354", "H -0.866 1.059 0.515", "H 0.577 0.456 1.064"], "saddle 4": ["F 0.609 -0.956 -2.397", "Ge -0.350 0.378 -1.646", "F 0.168 1.987 -2.230", "Si -2.037 0.040 0.021", "Si 0.535 2.656 1.837", "F -1.495 0.276 -3.110", "O 0.216 -3.275 -0.859", "O 1.589 -1.747 0.977", "O 1.190 0.561 -0.373", "H -1.418 -0.661 1.166", "H -3.145 -0.749 -0.563", "H -2.498 1.393 0.412", "H 1.669 3.288 2.623", "H -0.214 3.912 1.432", "H -0.345 2.209 2.991", "H 0.278 -2.584 -1.546", "H -0.731 -3.344 -0.660", "H 2.510 -2.049 0.978", "H 1.110 -2.382 0.391", "H 1.383 -0.286 0.123", "H 0.975 1.333 0.432"], "the products' complex": ["F -2.631 -1.608 1.678", "Ge -1.328 -0.867 0.685", "F -0.072 -1.907 1.640", "Si -0.797 -1.733 -1.478", "Si 2.848 -0.692 0.646", "F -2.678 0.252 -0.095", "O 0.485 2.491 -0.161", "O -1.861 2.299 -1.721", "O -0.687 0.624 1.500", "H -2.048 -2.283 -2.056", "H -0.310 -0.607 -2.308", "H 0.233 -2.792 -1.382", "H 1.858 -0.496 -0.438", "H 4.143 -0.099 0.222", "H 3.040 -2.139 0.901", "H 2.388 -0.012 1.880", "H 0.094 1.840 0.470", "H -2.231 1.565 -1.186", "H -1.009 2.484 -1.269", "H 0.555 3.315 0.344", "H 0.007 0.365 2.128"], "held point 1": ["F 1.925 -2.890 0.902", "Ge 0.712 -1.754 0.260", "F -0.322 -3.076 -0.409", "Si 1.289 -0.288 -1.540", "Si -2.473 -0.314 -1.488", "F -0.314 -1.463 1.675", "O 2.182 -0.249 1.406", "O 1.044 2.118 1.851", "O -1.482 1.596 1.063", "H 0.988 1.087 -1.106", "H 0.561 -0.716 -2.748", "H 2.751 -0.486 -1.709", "H -3.689 -1.075 -0.960", "H -2.101 -1.297 -2.591", "H -3.243 0.671 -2.369", "H 1.778 0.643 1.611", "H 2.458 -0.618 2.259", "H 0.118 1.973 1.519", "H 1.428 2.778 1.254", "H -2.000 2.384 0.837", "H -1.612 0.977 0.284"]}, "notes_on_the_results": {"doubts": ["The structures' own method gives a barrier 33 kJ/mol higher, so ωB97M-V's own saddle may lie elsewhere."]}, "run_times": ["search by a learned potential (OrbMol-v2) plus a model of solvation, 3 runs (10 to 21 atoms): 32 to 1,315 s each on 16 vCPUs (AMD EPYC, Intel Xeon).", "convergence of saddles, with the descents to their ends, by B3LYP-D4 in C-PCM water, in PySCF, 9 runs (21 atoms): 358 to 1,102 s each on 8 vCPUs (AMD EPYC, Intel Xeon).", "relaxation of the lowest candidates by B3LYP-D4 in C-PCM water, in PySCF, 7 runs (21 atoms): 53 to 374 s each on 8 vCPUs (AMD EPYC).", "vibrations by B3LYP-D4 in C-PCM water, in PySCF, 10 runs (21 atoms): 341 to 644 s each on 16 vCPUs (AMD EPYC, Intel Xeon).", "def2-TZVPD single points in PySCF, in four functionals in SMD water, and in ωB97M-V also in C-PCM and a vacuum, 18 runs (2 to 21 atoms): 11 to 635 s each on 4 vCPUs (AMD EPYC, Intel Xeon).", "relaxation of the lowest candidates by B3LYP-D4 in C-PCM water, in PySCF, 5 runs (2 to 11 atoms): 12 to 149 s each on 4 vCPUs (AMD EPYC, Intel Xeon).", "vibrations by B3LYP-D4 in C-PCM water, in PySCF, 5 runs (2 to 11 atoms): 7 to 208 s each on 4 vCPUs (AMD EPYC, Intel Xeon).", "search by a learned potential (OrbMol-v2) plus a model of solvation, 3 runs (2 to 8 atoms): 11 to 167 s each on 4 vCPUs (AMD EPYC)."]}